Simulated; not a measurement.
{"formula": "Y4Ga2O9", "space_group": "Pbcn", "property": "spin–orbit splittings at the band edges", "method": {"name": "r²SCAN with spin–orbit coupling", "program": "dft", "known_error": "In our tests on 11 semiconductors with no atom heavier than tellurium, r²SCAN's split-off energies were typically 5% under the measured ones (in Carrier and Wei, arXiv:cond-mat/0403409), while its gaps are usually too narrow, and its spin splittings have had only one test against measurement (Sakano et al., arXiv:1205.3005)."}, "notes": ["The bands, and so the gap, were made self-consistent with spin–orbit coupling, with no atom moved.", "The crystal has an inversion, which with time reversal keeps every level twofold, so no band's spins are split.", "The remaining notes are on the crystal's structure and ground state.", "The gap in r²SCAN is typically 20 to 30% too narrow, by our tests."], "caution": "The crystal's structure or ground state is in some doubt; see the notes after the results.", "structure": {"cell": {"a": 12.75, "b": 5.965, "c": 10.764}, "sites": [["Y", "8d", 0.0226, 0.2451, 0.0772], ["Y", "8d", 0.1231, 0.2466, 0.7126], ["Ga", "8d", 0.2418, 0.4498, 0.4652], ["O", "4c", 0, 0.4551, 0.25], ["O", "8d", 0.0316, 0.0987, 0.8744], ["O", "8d", 0.107, 0.4294, 0.5264], ["O", "8d", 0.1818, 0.0642, 0.1092], ["O", "8d", 0.2451, 0.3008, 0.8655]], "relaxed_in": "r²SCAN", "starting_structure": "a calculated one from the Alexandria database"}, "values": {"r²SCAN_gap_without_the_coupling_eV": 4.19, "r²SCAN_gap_with_the_coupling_eV": 4.18, "valence_top_at": "Γ", "conduction_bottom_at": "Γ", "valence_spin_splitting_meV": 0, "valence_spin_splitting_coefficient_α_eV_Å": 0, "conduction_spin_splitting_meV": 0, "conduction_spin_splitting_coefficient_α_eV_Å": 0}, "ground_state": {"method": "r²SCAN", "program": "dft", "energy_above_hull_meV_per_atom": 59, "magnetic_order": "none"}, "notes_on_the_results": {"notes": ["Without the coupling, neither edge is a threefold level that lies clear of the other bands, so no split-off energy is given.", "The remaining notes are on the crystal's structure and ground state.", "Another structure of this formula, one from the Materials Project in space group P2_1/c, lies 29 meV per atom below the crystal."]}, "run_times": {"this_property": ["r²SCAN+SOC single point with band energies (60 atoms, 16 k-points, with a search for the band edges over many further k-points): 59 s on 16 vCPUs (AMD EPYC)."]}}